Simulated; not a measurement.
{"formula": "Si3N4", "space_group": "P31c", "property": "point defect", "of": {"defect": "C on Si's site", "site": ["Si", "6c", 0.082, 0.5125, 0]}, "method": {"name": "HSE06 supercell at one k-point, with the atoms relaxed from where r²SCAN left them after a search in PBEsol, and corrected for its size, with r²SCAN's changes of energy in a larger supercell of 168 atoms", "program": "VASP 6.6.1, with our DFT code for the band gap and the permittivities, and pydefect 0.10.1 for the correction", "known_error": "This sort of defect wasn't checked systematically, but donors' levels deeper than 0.1 eV were 0.3 eV from measured ones on average, and anion vacancies' 0.5 eV; those tests had no larger supercell and no relaxation in the hybrid. This method failed a later check on impurities of many sorts, though it would have passed without the cases in Ge. It missed 11 of 52 measured levels, and we allowed at most a fifth. With each missed one put at a band edge, it was off by 17% of the gap on average, and a guess of mid-gap by 24%. That leaves out 54 more, which it hadn't settled or hadn't been run for. Of the 33 in hosts other than Ge it missed 2, and was off by 9%, against that guess's 24%."}, "notes": ["An electron that might trap itself beside it wasn't sought. An element's sites are numbered in the order in which the structure lists them.", "The remaining notes are on the crystal's structure and ground state.", "The gap in r²SCAN is typically 20 to 30% too narrow, by our tests."], "caution": "Some of these results are doubtful; see the notes after them.", "structure": {"cell": {"a": 7.752, "c": 5.62}, "sites": [["Si", "6c", 0.082, 0.5125, 0], ["Si", "6c", 0.0863, 0.8329, 0.2921], ["N", "2a", 0, 0, 0.2927], ["N", "2b", "1/3", "2/3", 0.9444], ["N", "6c", 0.0034, 0.6852, 0.0386], ["N", "6c", 0.0455, 0.3902, 0.2727]], "relaxed_in": "r²SCAN", "starting_structure": "a calculated one from the Materials Project"}, "values": {"stable_charges": null, "transition_levels": null}, "ground_state": {"method": "r²SCAN", "program": "our DFT code", "energy_above_hull_meV_per_atom": 0, "magnetic_order": "none"}, "notes_on_the_results": {"notes": ["Charges from +2 to −2 were calculated, in a supercell of 84 atoms whose images lie 9.6 Å apart. There, at one mean-value k-point, away from Γ, VASP relaxed 63 defect structures with PBEsol, and then, with r²SCAN, the best at each charge that the defect held. A relaxation stops, often at its first step in the second functional, once it is predicted to gain under 4 meV more in the first or 8 meV in the second, and that gain is counted. One that runs out of steps may have up to 50 meV left. The size correction (after Kumagai and Oba) uses a static permittivity of 7.6 to 7.8 by axis. Each of two sites of Si had its own search through the charges. The numbers here are for the site Si1, on which the defect costs least in r²SCAN, to within 0.1 eV, in mid-gap.", "VASP then relaxed the perfect cell and six of the defect's structures in HSE06, on the same lattice. The perfect cell's atoms moved by up to 0.01 Å, which gained 0.00 eV, and the defect's structures were given the same moves beforehand. The valence-band top is the perfect cell's highest level, moved by r²SCAN's step from its k-point to the true top, and the gap of 6.1 eV is HSE06's by our DFT code.", "With r²SCAN, VASP also relaxed the states that are stable or nearly so in a larger supercell, of 168 atoms whose images lie 13.4 Å apart, and corrected them likewise. That changed their energies by −0.02 eV at +1, −0.02 eV at 0, −0.01 eV at −1 and +0.05 eV at −2. HSE06 wasn't run in that cell, and its energies at those charges are given the same changes.", "Its levels in HSE06 aren't settled, since the study in r²SCAN, with self-interaction taken out, traps a hole on it, and the hybrid binds it less than that study does, and by under 0.6 eV if at all, starting from a structure from that study.", "Counting from the valence-band top, the study from r²SCAN's energies, in the same gap, has (+1/0) at 0.31 eV; (0/−1) at 4.39 eV; (−1/−2) at 4.92 eV. That study's energy at a charge of +1 isn't plain r²SCAN's, whose self-interaction tends to spread a carrier. The trapped hole's energy is taken from its orbital, as calculated in the same structure without that carrier. Not all of that study's levels are settled.", "These further numbers aren't settled. By HSE06's own states, at +2, +1, 0, −1 and −2, (+1/0) lies 0.09 eV inside the valence band, (0/−1) lies 1.68 eV below the conduction-band bottom and (−1/−2) lies 1.36 eV below the conduction-band bottom.", "Another form of this crystal is 3 meV per atom lower, so this one may be unstable to a distortion that this supercell can't hold.", "This defect has settled charges or levels only in r²SCAN, so no other functional confirms them. The defect wasn't calculated in DD-RSH-CAM.", "Across a series of dopants on Si's site in this crystal, r²SCAN, HSE06 and DD-RSH-CAM mostly agree on the trend of the levels that all three give as values. Among 11 dopants, 38 pairs of those levels have the same charges and lie at least 5% of the gap apart in some functional, and all three put 37 of these pairs in the same order. That leaves out any level that one of them doesn't settle, on which they may agree less. On whether a dopant can turn positive, negative, both or neither anywhere in the gap, they agree for 6 of the 7 whose stable charges all three give."]}, "run_times": {"this_property": ["Our DFT code, r²SCAN single point (28 atoms, 36 k-points): 8 s on 4 vCPUs (AMD EPYC).", "Our DFT code, HSE06 single point with band energies (28 atoms, 24 k-points, bands at 1 k-point): 51 s on 16 vCPUs (AMD EPYC).", "Our DFT code, r²SCAN single point with band energies (28 atoms, 80 k-points, bands at 4 k-points): 10 s on 4 vCPUs (AMD EPYC).", "Our DFT code, r²SCAN DFPT Γ-point phonons, permittivity and Born charges with their ground state (28 atoms, 36 k-points, further k-points of its own for the field's response): 52 s on 16 vCPUs (AMD EPYC).", "pydefect, finite-size charge corrections, 78 runs: 2 to 8 s each on 4 vCPUs (AMD EPYC), summing to 3.7 min.", "Its runs, timed or not, include those on the perfect crystal, and the semilocal search for the defect's structures."]}}